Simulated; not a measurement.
{"formula": "BeI2", "space_group": "I4_1/acd", "property": "an error bar on a formation energy", "method": {"name": "BEEF-vdW's ensemble, starting from the crystal as relaxed in r²SCAN+rVV10", "program": "VASP 6.6.1", "settings": {"compare": "elements"}, "run_in": "BEEF-vdW", "as_run": ["Energies in BEEF-vdW, by VASP. Each spread is one standard deviation over its ensemble of functionals, with the structures and densities held.", "The crystal was relaxed again in BEEF-vdW, and its volume grew by 13.5%."], "by_quantity": ["formation energy: BEEF-vdW, with its ensemble's spread"], "in_general": "The crystal, its elements and competing phases are relaxed in BEEF-vdW, which has an ensemble of variants (Wellendorff et al., 2012). All variants are GGAs with the same dispersion, so their spread misses shared errors. Of our 124 nonmagnetic compounds, 65% had a measured enthalpy within one spread. BEEF-vdW's formation enthalpies averaged 0.18 eV per atom too shallow for insulators, 0.12 for carbides, nitrides and borides, and about right for intermetallics. VASP gives the energies, their parts, forces and stresses, and ASE makes the ensemble's members from the parts. Our own scripts step the structures to their minima, take differences between phases, and work out the members' spread and shares."}, "notes": ["Energies in BEEF-vdW, by VASP. Each spread is one standard deviation over its ensemble of functionals, with the structures and densities held.", "It wasn't set against any competing phase."], "caution": "Some of these results are doubtful; see the notes after them.", "values": {"formation_energy_in_BEEF-vdW_in_eV_per_atom": "-0.553 (relaxed again to an a axis 7% longer than its ground state's)", "spread_of_the_formation_energy_over_BEEF-vdW's_ensemble_in_eV_per_atom": "0.101 (relaxed again to an a axis 7% longer than its ground state's)"}, "structure": {"origin_choice": 2, "cell": {"a": 12.158, "c": 21.407}, "sites": [["Be", "32g", 0.0964, 0.1258, 0.3119], ["I", "16d", 0, 0.25, 0.0071], ["I", "16e", 0.2075, 0, 0.25], ["I", "32g", 0.0263, 0.0191, 0.8758]], "relaxed_in": "r²SCAN+rVV10", "starting_structure": "a measured one from the Crystallography Open Database"}, "notes_on_the_results": {"notes": ["The crystal was relaxed again in BEEF-vdW, and its volume grew by 13.5%.", "Formation energy: −0.553 eV per atom, with a spread of 0.101, from hcp Be (space group P6_3/mmc) and solid I₂ (space group Cmce).", "In BEEF-vdW the crystal relaxed again to an a axis 7% longer than its ground state's. So a difference from a value for the ground state's structure may be partly the structure's."], "on_the_method": {"uncertainty_of_the_calculation": {"formation energy": "0.1 eV per atom"}}}, "run_times": {"this_calculation": ["VASP, BEEF-vdW single point (48 atoms, 9 k-points, light settings): 1.9 min on 32 vCPUs (AMD EPYC).", "The learned potential PET-OMat, finite-difference Hessian to precondition DFT's relaxation, 3 runs (48 atoms): 10 to 15 s each on 4 vCPUs, summing to 38 s.", "VASP, BEEF-vdW relaxation, 3 runs (48 atoms): from 13 min (16 k-points, 3 steps) to 31 min (4 k-points, 8 steps) on 32 vCPUs, summing to 71 min.", "VASP, BEEF-vdW single point with its error ensemble (48 atoms, 16 k-points): 5.7 min on 32 vCPUs (Intel Xeon).", "VASP, BEEF-vdW single point with its error ensemble, 2 runs: 12 s (2 atoms, 7,935 k-points) and 27 s (4 atoms, 108 k-points) on 16 vCPUs (AMD EPYC).", "Together these used 42 vCPU-hours."]}}